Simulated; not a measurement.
{"step": "OOH* → OH* + O*", "face": "W(110)", "about": "Part of a network of reactions for the thermal atomic layer deposition of W on itself. The slab was cut from the crystal at rev-vdW-DF2's lattice (a = 3.172 Å), and is 6.7 Å thick, with its lowest 50% of atoms held. In rev-vdW-DF2's tests of this slab with Cl, CO and an adatom, a finer k-mesh than the energies' moved an energy of adsorption by up to 0.04 eV (2.1%), a wider cell (where the site was the same) by 0.010 eV (0.5%), and more held layers by 0.02 eV (0.8%), where the percentages are of those energies' mean size.", "method": "Plane-wave PAW DFT in our DFT code. rev-vdW-DF2 made the structures and vibrations, from starts that learned potentials proposed, and r²SCAN+rVV10, optB88-vdW and RPBE are single points on those structures. optB88-vdW is close kin to rev-vdW-DF2, so their agreement shows little, and RPBE has no dispersion, so it binds large fragments too weakly. A star marks what is adsorbed. Each fragment is alone in its cell on a clean face, where a film that grows is crowded and rough. Energies are electronic, with no zero-point energy unless they say so. The slab is W64, with its lowest 32 atoms held, in a cell of 1.14 nm² by 22.5 Å, with a dipole correction. Its k-mesh is 3×3 for structures and 3×3 for energies, which are extrapolated from a Gaussian smearing of 0.2 eV. Each energy had a search for lower electronic states. rev-vdW-DF2's also tested for a magnet, and the other methods have spin only where it found one. Wavenumbers are with the slab held still, so by the reduced mass the stretch of a bond to one of its atoms is too low, by up to about half where that atom is much the lighter. Reactants and products are each at their lowest found, and apart, from runs that aren't among those timed here. Atoms count as bonded within 1.22 times the sum of their covalent radii plus 0.1 Å, and hollows of different stacking aren't told apart.", "search": "The learned potential PET-MAD began 18 scans and 40 guesses with the bonds half made, and refined the lowest, which it also tried at 24 other places. Another learned potential climbed from 32 copies of the lowest tops. DFT tried 2 of the lowest paths, and a lower one may exist. Moves between sites and conformers are taken to be faster than the step. One calculator jumped between all these structures, which is the likely cause of any warning on its trajectory's energy.", "known_errors": ["Against 15 barriers of small molecules on Ru, Rh, Ir and NiAl, derived from measurements (three are those of functionals that match molecular beams, one of them RPBE), the mean absolute error was 0.41 eV (46% of the mean size) in rev-vdW-DF2, 0.50 (55%) in r²SCAN+rVV10, 0.35 (39%) in optB88-vdW and 0.16 (18%) in RPBE. On average rev-vdW-DF2 put the 7 from the gas 0.56 eV (77%) too low, the 5 splittings on the surface 0.29 eV (31%) too low and the 3 recombinations 0.28 eV (22%) too high. In rev-vdW-DF2, 29 differences between them of over 0.2 eV (0.87 on average) were 58% off, and 86% had the right sign. So rev-vdW-DF2 missed our pass mark (0.2 eV and 25%, with differences under 50% off and 85% right in sign). RPBE met it. Trends between faces are barely tested. No measured case had a halogen, a precursor or a large ligand, or was on Mo or a silicide.", "A random 162 steps were searched again on PET-MAD alone, about three times as hard and from another seed. In rev-vdW-DF2 its top was over 0.1 eV lower (about 14% of a typical barrier) in 24, and that much higher in 11. Only 10 of the lower ones were converged saddles that lead to the products, and those were at most 0.5 eV lower.", "As a test of the program alone, VASP made r²SCAN+rVV10 single points on the same structures for 1099 steps of smaller fragments without spin. Its barriers differed from our DFT code's by a mean 0.004 eV (0.6% of their mean size), and by at most 0.03."], "outcome": "The top is a saddle that was converged on DFT's forces, with a negative curvature along its mode. DFT relaxations from its two sides gave the structures before and after it. Those could stop at 0.05 eV/Å, so either may be a shelf and no true minimum. The saddle's mode hardly changes the reacting O–O distance, so it's mainly another motion, such as a turn, a slide or an approach to the slab.", "top_above_the_reactants_eV": {"rev-vdW-DF2": 0.0, "r²SCAN+rVV10": 0.0, "optB88-vdW": 0.0, "RPBE": 0.01, "range": "0.01 eV, of values near zero (0.00 eV without RPBE)"}, "reaction_energy_eV": {"rev-vdW-DF2": -5.48, "r²SCAN+rVV10": -5.95, "optB88-vdW": -5.46, "RPBE": -4.99, "range": "0.96 eV, 18% of their mean size (0.49 eV without RPBE)", "signs": "agree"}, "rates": {"about": "By transition-state theory, at kT/h over the highest in free energy of the top and the two sides, with no tunnelling, diffusion or count of equivalent paths. Where two fragments meet, a constant is per site, and is to be multiplied by both coverages. The adsorbate's atoms vibrate harmonically on a rigid slab, with imaginary modes and those under 50 cm⁻¹ raised to that, which understates the entropy of what is loosely bound.", "°C": [200, 300, 400], "forward": {"rev-vdW-DF2_zero_point_change_to_the_top_eV": 0.0, "rev-vdW-DF2_prefactor_over_the_top_at_300_°C_per_s": "1.4e+12", "log10_rate_constant_per_s": {"rev-vdW-DF2": [12.2, 12.2, 12.2], "r²SCAN+rVV10": [12.2, 12.2, 12.2], "optB88-vdW": [12.2, 12.2, 12.2], "RPBE": [12.1, 12.1, 12.1], "range": [0.1, 0.1, 0.1], "range_without_RPBE": [0.0, 0.0, 0.0]}}, "backward": {"rev-vdW-DF2_zero_point_change_to_the_top_eV": -0.03, "rev-vdW-DF2_prefactor_over_the_top_at_300_°C_per_s": "3.8e+13", "log10_rate_constant_per_s": {"rev-vdW-DF2": [-44.5, -34.3, -27.2], "r²SCAN+rVV10": [-49.6, -38.5, -30.7], "optB88-vdW": [-44.3, -34.2, -27.0], "RPBE": [-39.4, -30.1, -23.6], "range": [10.2, 8.4, 7.1], "range_without_RPBE": [5.3, 4.3, 3.7]}}}, "in_rev-vdW-DF2": {"apart": {"OOH*": "O to 1 W", "OH*": "O to 3 W", "O*": "O to 3 W"}, "along_the_path": {"before": {"eV_against_the_top_on_the_structures_mesh": 0.0, "parting_O1–O2_Å": 1.47, "bonded": "O to 1 W"}, "top": {"eV_against_the_top_on_the_structures_mesh": 0.0, "parting_O1–O2_Å": 1.47, "bonded": "O to 1 W"}, "after": {"eV_against_the_top_on_the_structures_mesh": -4.98, "parting_O1–O2_Å": 3.47, "bonded": "O to 3 W; O to 1 W"}}, "at_the_top": {"bonds_to_the_slab_Å": {"O1–W(s)": [1.93]}, "own_bonds_Å": {"O1–O2": 1.47, "O2–H3": 0.99}, "bader_charge_e": -0.6, "bader_charges_e": {"O1": -0.56, "O2": -0.53, "H3": 0.49}, "work_function_eV": {"clean": 5.02, "with_it": 5.37}, "d_band_centre_of_the_bonded_atoms_when_clean_eV": 0.0, "largest_move_of_a_slab_atom_Å": 0.19, "wavenumbers_cm-1": "31i 72 150 221 269 496 661 1291 3273", "structure_Å": "O1 0.00 0.00 2.09; O2 0.32 1.11 3.00; H3 0.85 1.70 2.40; W(s) 0.30 0.04 0.18"}}, "run_times": ["a search for a fragment's poses with the learned potential PET-MAD (67 atoms): 143 s on 16 vCPUs (AMD EPYC).", "a search for a step's saddles with the learned potential PET-MAD (67 atoms): 780 s on 16 vCPUs (Intel Xeon).", "rev-vdW-DF2 search for a saddle and its ends in our DFT code, with the learned potential PET-MAD choosing the steps (67 atoms): 9,643 s on 16 vCPUs (Intel Xeon).", "rev-vdW-DF2 relaxation of a slab in our DFT code (64 atoms): 78 s on 16 vCPUs (Intel Xeon).", "rev-vdW-DF2 single point on a slab in our DFT code, with a search for lower electronic states, 3 runs (64 to 67 atoms): 35 to 337 s each on 16 vCPUs (AMD EPYC, Intel Xeon).", "r²SCAN+rVV10 single point on a slab in our DFT code, with a search for lower electronic states, 2 runs (64 to 67 atoms): 189 to 196 s each on 16 vCPUs (AMD EPYC, Intel Xeon).", "optB88-vdW single point on a slab in our DFT code, with a search for lower electronic states, 2 runs (64 to 67 atoms): 57 to 75 s each on 16 vCPUs (AMD EPYC).", "RPBE single point on a slab in our DFT code, with a search for lower electronic states, 2 runs (64 to 67 atoms): 36 to 65 s each on 16 vCPUs (AMD EPYC).", "searches for saddles and their ends with a learned potential, and not DFT (67 atoms): 59 s on one shared H100.", "rev-vdW-DF2 force constants of an adsorbate by finite differences in our DFT code (67 atoms): 443 s on 16 vCPUs (AMD EPYC)."]}